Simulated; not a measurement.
{"formula": "CaCu2O4", "space_group": "Pmna", "property": "dielectric response", "method": {"name": "r²SCAN perturbation theory, at 0 K", "program": "dft", "known_error": "In our tests against measurements, in r²SCAN, electronic permittivities over 5, in transition metals' compounds, were typically 16% too high (12 crystals), and static ones under 20 in those compounds were 13% off (10, mostly measured at room temperature)."}, "notes": ["In our tests on crystals that have gaps under 1.5 eV and no Pb or Bi, the electronic permittivity was up to 40% off.", "Our six compounds of Cu had electronic permittivities 15 to 38% too high.", "The indices and the reflectance, at normal incidence, hold well below the gap and above the vibrations, and the polarisability is by Clausius and Mossotti's relation. A single permittivity is a mean over directions, and the single index and the reflectance follow from the mean electronic permittivity. The principal indices are listed lowest first, and the birefringence is their spread.", "Tensors have x along a and y in the plane of a and b, and a Born tensor is that of the atom at its site's listed position, with a row for each direction of the field. An element's sites are numbered in the structure's order.", "The listed frequencies are harmonic, at Γ and transverse, with each degenerate set given once. Stability away from Γ wasn't calculated.", "The remaining notes are on the crystal's structure and ground state.", "In our tests on oxides and fluorides of Cu or Ag that is beyond divalent, the gap in r²SCAN was typically 45 to 65% narrower than HSE06's, which may itself be too wide."], "caution": "Some of these results are doubtful; see the notes after them.", "values": {"static_permittivity": 9.93, "electronic_permittivity": 6.56, "ionic_permittivity": 3.37, "refractive_index": 2.56, "principal_refractive_indices": [2.011, 2.781, 2.808], "birefringence": 0.797, "reflectance_below_the_gap": 0.192, "electronic_polarisability_Å3_per_formula_unit": 13.2, "static_permittivity_tensor": [[11.5, 0, 0], [0, 7.07, 0], [0, 0, 11.2]], "electronic_permittivity_tensor": [[7.89, 0, 0], [0, 4.05, 0], [0, 0, 7.74]], "born_charges_e": [{"site": "Ca", "mean": 2.61, "tensor": [[2.97, 0, 0], [0, 2.59, 1.21], [0, 0.05, 2.26]]}, {"site": "Cu", "mean": 1.67, "tensor": [[1.8, 0, 0], [0, 0.89, 0.38], [0, 1.42, 2.31]]}, {"site": "O1", "mean": -1.5, "tensor": [[-1.68, 0, 0], [0, -1.26, -0.06], [0, 0.65, -1.55]]}, {"site": "O2", "mean": -1.47, "tensor": [[-1.6, 0, 0.84], [0, -0.92, 0], [0.75, 0, -1.88]]}], "infrared_active_frequencies_cm-1": [105, 153, 189, 189, 213, 217, 241, 284, 311, 342, 417, 510, 559, 627, 660, 669, 669], "permittivity_that_each_adds": [0.03, 0.0, 0.12, 0.23, 0.38, 0.24, 0.79, 0.06, 0.0, 0.4, 0.27, 0.05, 0.01, 0.09, 0.36, 0.05, 0.3], "other_optical_frequencies_cm-1": [129, 149, 164, 175, 228, 260, 261, 285, 306, 327, 346, 426, 428, 449, 528, 557, 605, 618, 644, 648, 663, 708], "highest_polar_longitudinal_frequency_cm-1": 715}, "structure": {"cell": {"a": 5.255, "b": 3.939, "c": 8.232}, "sites": [["Ca", "2a", 0, 0, 0], ["Cu", "4h", 0, 0.3242, 0.3596], ["O", "4f", 0.2681, 0.5, 0], ["O", "4g", 0.25, 0.0998, 0.25]], "relaxed_in": "r²SCAN", "starting_structure": "a calculated one from the Alexandria database"}, "ground_state": {"method": "r²SCAN", "program": "dft", "energy_above_hull_meV_per_atom": 47, "magnetic_order": "none"}, "notes_on_the_results": {"notes": ["The k-mesh may be coarse for the vibrations. It wasn't refined further, since a small error in their forces would change the static permittivity by under 4%.", "The least direct gap is only 1.19 eV in r²SCAN, whose gaps are usually too narrow, so the electronic permittivity and the figures that grow with it may be too large. In our tests r²SCAN's ε∞ was 7% above measurement in GaAs, but 29% in Cu₂O, whose band edge has d states.", "Of the 3.37 that the ions add to the mean permittivity, 0.79 comes from the vibration at 241 cm⁻¹ (kinetic energy 67% Ca, 20% O and 13% Cu), 0.40 from that at 342 cm⁻¹ (66% O, 22% Cu and 12% Ca) and 0.38 from that at 213 cm⁻¹ (81% Ca and 13% Cu). The lowest vibration that adds 0.1 or more is at 189 cm⁻¹ (71% Ca and 23% Cu), and adds 0.12. The polar vibrations' mean frequency, weighted by what each adds and taken over inverse squares, is 274 cm⁻¹. That leaves out those under 189 cm⁻¹, which together add only 0.03.", "The lowest optical vibration's kinetic energy is 40% Ca, 37% Cu and 23% O, and the highest one's 80% O and 20% Cu.", "The structure's symmetry forbids piezoelectricity.", "The remaining notes are on the crystal's structure and ground state.", "The crystal lies 47 meV per atom above another structure of this formula, one from the Materials Project in space group I4_1/a."]}, "run_times": {"this_property": ["r²SCAN DFPT Γ-point phonons, permittivity and Born charges with their ground state (14 atoms, 120 k-points, further k-points of its own for the field's response): 42 s on 16 vCPUs (AMD EPYC)."]}}